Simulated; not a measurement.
{"title": "SF₆ breaking its S–F bond, on bare Mo(110)", "sort": "an etchant's dissociation", "process": "chemical etching, by neutral molecules or atoms in a vacuum, with no ions, light or solvent", "equation": "the surface + SF₆(g) → 4 F (each on 3 Mo) + SF₂ (on 2 Mo)", "notation": "A star marks an atom that is bound to the rest of the solid, a dot a dangling bond, and (g) one molecule or atom in the gas.", "surface": "bare Mo(110).", "molecules": ["SF₆, sulfur hexafluoride"], "series": [{"series": "A molecule breaks one of its bonds on a bare surface (the surface: bare Mo(110))", "what_changes": "the etchant", "here": "SF₆"}, {"series": "A molecule breaks one of its bonds on a bare surface (the etchant: SF₆)", "what_changes": "the surface and its site", "here": "bare Mo(110)"}], "method": {"slab": "The slab was cut from the bulk crystal, with 4 atomic layers. The lowest 2 are held at the bulk's places. For this record DFT relaxed all but the 32 held atoms of the slab's 64 (Mo₆₄), in a periodic cell of 10.89 by 10.89 Å at 109° (1.12 nm²) that is 25 Å high.", "dft": "Plane-wave PAW DFT, with a cutoff of 570 eV (around which the plane waves fade out), a 3×3 mesh of k-points centred on Γ, Gaussian smearing of 0.2 eV and a dipole correction. Each gas is one molecule in a box, at the same cutoff. Structures were converged on r²SCAN+rVV10's own forces, to 0.03 eV/Å unless a doubt says otherwise, by our optimiser, in which a learned potential only chooses the next point. Each energy is then a single point with a search for lower electronic states, magnetic ones included. The values in rev-vdW-DF2 and RPBE are such single points on r²SCAN+rVV10's structures, and not those methods' own minima or saddles. RPBE has no dispersion term, so can put a state that dispersion binds, as it does a large adsorbed molecule, far too high.", "search": "Paths were searched with the potential PET-MAD (PET-MAD-S 1.6, learned from r²SCAN without spin), with D3(BJ) added. From 3 choices of reacting atoms it relaxed 94 poses with the bonds half made, tried to climb from 1 of them to saddles, and drove the bonds from 10 other starts, and found 9 paths, repeats included. The choices were of these sorts: with only F drawn to Mo; with F drawn to Mo and S to Mo. 5 of the lowest paths were then tried in DFT. The record gives one that runs downhill from the gas if there is one, and otherwise the lowest, preferring those without side reactions. Each saddle has a negative curvature in DFT, and was followed down on both sides. A lower path, or another reaction altogether, may exist. Any barrier between the gas and the path's start wasn't searched for in DFT. Beside those counts, a second search from 20 new starts, with another learned potential, offered DFT one further path. The path that is given came from it. The lowest product was sought from poses of the whole gas, and then by 868 relaxations in another learned potential, with the fragments set down at random sites or as in like cases' products. DFT relaxed 6 of the forms that those searches gave. The times that are listed leave out those searches' runs on the potentials.", "zero_point_terms": "They are harmonic, from the vibrations of 8 atoms at and around the reacting bonds, with all the others held.", "warnings": "The optimiser's points go through the program's interface for dynamics, which can warn of a trajectory's energy whenever the search jumps to an unrelated structure. A real change of electronic state at a given structure shows against its single point, and is then listed as a doubt."}, "known_errors": ["This sort of step hasn't been checked against measurements. Where 17 saddles from the same search were set against experiments, mostly for small molecules on silicon and metals, r²SCAN+rVV10's energy from the gas was off by 0.38 eV on average (70% of their mean size), and too low in 16. In a related check of 14 measured bonds of H, O, Cl and I atoms to metals, r²SCAN+rVV10 overbound by a mean 12% (28% in the four with a halogen), where RPBE erred by 5%.", "In a random 44 steps with a whole barrier, a harder search from another seed moved that by a mean 0.04 eV (3%), and lowered no highest saddle by over 0.05 eV, but in two it found only a barrier 0.3 or 0.5 eV (5 or 48%) higher. Of eight with a partial or stray path, it lowered one by 1.05 eV (75% of those barriers' mean). Of 11 with no barrier, it gave a saddle in one. ", "Energies are electronic ones, extrapolated to no smearing, with no zero-point, thermal or entropy terms and no spin–orbit coupling. They hold for this slab and coverage, and the slab's size wasn't varied for this case."], "doubts": ["Some of these results are doubtful; see the notes after them."], "reacting_bonds": {"mechanism_searched": "One S–F bond parts. The halves were drawn towards open atoms of the surface, but are free to end anywhere, or to part further.", "site_and_mechanism": "with only F drawn to Mo", "bonds_to_break": ["F66–S65"], "pairs_that_the_search_drew_together": ["Mo49–F66"]}, "outcome": "One saddle was found on the path. DFT also met a lower product, in which more of the gas's bonds have parted, for a reaction energy of -15.79 eV in r²SCAN+rVV10. A separate search gave no usable product with just one of the gas's bonds parted.", "values": [{"quantity": "barrier", "definition": "The energy of the saddle less that of the path's start.", "eV": {"r²SCAN+rVV10": 0.08, "rev-vdW-DF2": -0.04, "RPBE": 0.2}, "agreement": "The slab's 2 methods with dispersion disagree on the sign, and span 0.12 eV.", "zero_point_term_to_add_eV": {"r²SCAN+rVV10": -0.09}}, {"quantity": "saddle's energy from the gas", "definition": "The energy of the saddle less that of the reactants apart. It's negative where the saddle lies below the gas's level.", "eV": {"r²SCAN+rVV10": -0.2, "rev-vdW-DF2": -0.23, "RPBE": 0.38}, "agreement": "The slab's 2 methods with dispersion agree on the sign, and span 0.03 eV, or 15% of r²SCAN+rVV10's value. RPBE, without dispersion, has the opposite sign to r²SCAN+rVV10.", "zero_point_term_to_add_eV": {"r²SCAN+rVV10": -0.09}}, {"quantity": "reverse barrier", "definition": "The energy of the saddle less that of the path's end.", "eV": {"r²SCAN+rVV10": 9.38, "rev-vdW-DF2": 8.88, "RPBE": 8.07}, "agreement": "The slab's 2 methods with dispersion span 0.50 eV, or 5% of r²SCAN+rVV10's value.", "zero_point_term_to_add_eV": {"r²SCAN+rVV10": 0.1}}, {"quantity": "largest rise", "definition": "Each method's own largest rise from one state to a later one, between the reactants and the products, among the states that it calculated. In r²SCAN+rVV10 it's from the path's start to the saddle.", "eV": {"r²SCAN+rVV10": 0.08, "rev-vdW-DF2": 0.0, "RPBE": 0.38}, "agreement": "The slab's 2 methods with dispersion span 0.08 eV.", "zero_point_term_to_add_eV": {"r²SCAN+rVV10": -0.09}}, {"quantity": "adsorption energy", "definition": "The energy of the path's start less that of the reactants apart. It's negative where the gas binds, before it reacts. Only places near the reacting sites were searched.", "eV": {"r²SCAN+rVV10": -0.27, "rev-vdW-DF2": -0.19, "RPBE": 0.17}, "agreement": "The slab's 2 methods with dispersion agree on the sign, and span 0.08 eV, or 30% of r²SCAN+rVV10's value. RPBE, without dispersion, has the opposite sign to r²SCAN+rVV10.", "zero_point_term_to_add_eV": {"r²SCAN+rVV10": 0.0}}, {"quantity": "reaction energy"}], "rate_constants": {"about": "log₁₀ of rates in s⁻¹ over one saddle at one site, by harmonic transition-state theory. Each takes its method's energies, and r²SCAN+rVV10's quantum vibrations of the atoms that the zero-point terms cover, with those under 50 cm⁻¹ raised to that. The spread is that of the methods with dispersion. It isn't the whole error, since tunnelling, other paths, anharmonic motion and the other atoms' entropy are left out. None is given where a barrier is too low for the theory, or from a molecule that the method binds by under 3kT. They haven't been checked against measurements, and aren't rates of growth or etching.", "tables": [{"of": "Backwards from the path's end over the saddle.", "rates": [{"celsius": 25, "log10_per_second": {"r²SCAN+rVV10": -147.5, "rev-vdW-DF2": -139.0, "RPBE": -125.4}, "spread_in_decades": 8.5}, {"celsius": 250, "log10_per_second": {"r²SCAN+rVV10": -78.8, "rev-vdW-DF2": -74.0, "RPBE": -66.2}, "spread_in_decades": 4.8}, {"celsius": 600, "log10_per_second": {"r²SCAN+rVV10": -42.4, "rev-vdW-DF2": -39.5, "RPBE": -34.9}, "spread_in_decades": 2.9}]}]}, "notes": ["A separate search over sites and conformers found no product of this equation alone that lies more than 0.05 eV below this path's."], "states": {"about": "All of these are r²SCAN+rVV10's, unless a key names another method. An atom's number is its place in the cell, and a bonded neighbour is any atom within about 1.3 times the sum of the covalent radii, which at a saddle can be a mere contact. Energies count from the surface before the step, with any arriving gas far away. An imaginary wavenumber is from DFT's curvature along a direction that the optimiser's model gave, so its size is a lower limit. Where a molecule has no bound empty level, its LUMO is a state of its box. A d band's centre is taken from 10 eV below the Fermi level to 5 eV above. The dipole is the whole cell's, and is positive where its positive end is on top.", "in_order": [{"state": "the surface before the step", "is": "a minimum", "bonded_neighbours_Å": {"Mo49": "10 Mo at 2.65 to 3.15"}, "bader_charges_e": {"Mo49": -0.07}, "work_function_eV": 4.74, "d_band_centres_from_the_fermi_level_eV": {"Mo49": -0.34}, "dipole_e_Å": 0.08}, {"state": "the arriving gas", "is": "a molecule of SF₆", "lengths_Å": {"F66–S65": 1.57}, "bonded_neighbours_Å": {"S65": "F67 1.57, F71 1.57, F69 1.57, F70 1.57, F66 1.57, F68 1.57", "F66": "S65 1.57"}, "bader_charges_e": {"S65": 4.15, "F66": -0.69}, "homo_lumo_gap_eV": {"r²SCAN+rVV10": 8.23}}, {"state": "the path's start", "is": "a minimum", "energy_eV": -0.27, "lengths_Å": {"F66–S65": 1.59, "Mo49–F66": 3.07}, "bonded_neighbours_Å": {"Mo49": "10 Mo at 2.65 to 3.15", "S65": "F71 1.57, F70 1.57, F69 1.57, F68 1.58, F67 1.58, F66 1.59", "F66": "S65 1.59"}, "bader_charges_e": {"Mo49": -0.01, "S65": 4.12, "F66": -0.72, "sum over the atoms from the gas": -0.09}, "work_function_eV": 4.54, "dipole_e_Å": 0.2}, {"state": "the saddle", "is": "a saddle", "energy_eV": -0.2, "lengths_Å": {"F66–S65": 1.66, "Mo49–F66": 2.53}, "imaginary_wavenumber_per_cm": 240, "bonded_neighbours_Å": {"Mo49": "F66 2.53, 10 Mo at 2.66 to 3.16", "S65": "F71 1.57, F70 1.58, F69 1.58, F68 1.63, F67 1.65, F66 1.66", "F66": "S65 1.66, Mo49 2.53"}, "bader_charges_e": {"Mo49": 0.06, "S65": 3.73, "F66": -0.67, "sum over the atoms from the gas": -0.31}, "work_function_eV": 4.51, "dipole_e_Å": 0.22}, {"state": "the path's end", "is": "a minimum", "energy_eV": -9.57, "lengths_Å": {"F66–S65": 2.98, "Mo49–F66": 2.17}, "bonded_neighbours_Å": {"Mo49": "F66 2.17, S65 2.27, 10 Mo at 2.61 to 3.20", "S65": "F71 1.65, F70 1.65, Mo61 2.27, Mo49 2.27", "F66": "Mo49 2.17, Mo53 2.20, Mo52 2.30"}, "bader_charges_e": {"Mo49": 0.42, "S65": 0.63, "F66": -0.74, "sum over the atoms from the gas": -3.61}, "work_function_eV": 5.06, "dipole_e_Å": -0.15, "other_bonds_since_the_reactants": "Mo49–S65, Mo50–F68, Mo51–F68, Mo52–F66, Mo52–F69, Mo53–F66, Mo57–F67, Mo61–S65 and 5 more formed, and S65–F67, S65–F68 and S65–F69 parted"}]}, "structures": {"about": "Positions in Å of the reacting groups and the atoms that hold them, with the vacuum along +z. The minima and saddles are r²SCAN+rVV10's. The slab is periodic in its plane, so two bonded atoms may be printed a cell apart.", "the path's start": "Mo49 3.64 5.13 12.59; Mo50 2.72 7.71 12.58; Mo51 1.81 10.27 12.59; Mo52 4.54 2.56 12.59; Mo53 6.36 5.14 12.58; Mo57 -1.82 5.13 12.59; Mo61 0.90 5.13 12.58; Mo62 0.00 7.70 12.58; Mo63 -0.91 10.27 12.59; Mo64 1.82 2.56 12.58; S65 2.59 5.82 16.73; F66 3.55 5.16 15.66; F67 1.34 5.35 15.89; F68 2.62 7.17 15.92; F69 2.56 4.47 17.53; F70 3.84 6.29 17.56; F71 1.63 6.48 17.79", "the saddle": "Mo49 3.65 5.12 12.60; Mo50 2.72 7.71 12.58; Mo51 1.81 10.28 12.59; Mo52 4.54 2.56 12.58; Mo53 6.36 5.13 12.58; Mo57 -1.83 5.13 12.59; Mo61 0.89 5.14 12.60; Mo62 -0.01 7.71 12.57; Mo63 -0.91 10.26 12.59; Mo64 1.81 2.55 12.57; S65 2.43 5.80 16.22; F66 3.51 5.16 15.13; F67 1.21 5.31 15.24; F68 2.49 7.21 15.40; F69 2.39 4.41 16.97; F70 3.64 6.27 17.12; F71 1.39 6.41 17.23", "the path's end": "Mo49 3.68 5.16 12.69; Mo50 2.83 7.63 12.62; Mo51 1.85 10.26 12.63; Mo52 4.67 2.42 12.65; Mo53 6.44 5.13 12.61; Mo57 -1.91 5.13 12.62; Mo61 0.85 5.11 12.68; Mo62 -0.13 7.85 12.65; Mo63 -0.94 10.28 12.63; Mo64 1.71 2.64 12.62; S65 2.26 5.12 14.46; F66 5.07 4.20 14.05; F67 -0.53 6.07 14.05; F68 1.58 8.58 14.06; F69 2.96 1.68 14.06; F70 2.10 6.26 15.65; F71 2.41 3.98 15.65"}, "notes_on_the_results": {"doubts": ["By the path's end, S65–F67, S65–F68 and S65–F69 parted too. The search didn't ask for that, and the energies include it."]}, "run_times": ["search for the step's paths with the learned potential PET-MAD and D3(BJ) (71 atoms): 1,067 s on 16 vCPUs (Intel Xeon).", "starts for a second search with the learned potential PET-MAD and D3(BJ) (71 atoms): 310 s on 8 vCPUs (AMD EPYC).", "searches for saddles and their ends with a learned potential, and not DFT (71 atoms): 61 s on one shared H100.", "single points on a second search's paths with the learned potential PET-MAD and D3(BJ) (71 atoms): 32 s on 4 vCPUs (AMD EPYC).", "r²SCAN+rVV10 relaxation, with the learned potential PET-MAD choosing the steps, 9 runs (64 to 71 atoms): 146 to 2,426 s each on 16 vCPUs (AMD EPYC, AMD EPYC 9755, Intel Xeon 6975P-C).", "r²SCAN+rVV10 single point, with a search for lower electronic states, 12 runs (64 to 71 atoms): 813 to 1,931 s each on 16 vCPUs (AMD EPYC, AMD EPYC 9755, Intel Xeon).", "r²SCAN+rVV10 relaxation of a molecule in the DFT code, with the learned potential PET-MAD choosing the steps (7 atoms): 19 s on 8 vCPUs (AMD EPYC).", "r²SCAN+rVV10 single point of a molecule in the DFT code, with a search for lower electronic states (7 atoms): 17 s on 8 vCPUs (AMD EPYC).", "r²SCAN+rVV10 search for saddles and their ends in the DFT code, with the learned potential PET-MAD choosing the steps (71 atoms): 6,499 s on 16 vCPUs (AMD EPYC).", "rev-vdW-DF2 single point of a molecule in the DFT code, with a search for lower electronic states (7 atoms): 13 s on 8 vCPUs (AMD EPYC).", "RPBE single point of a molecule in the DFT code, with a search for lower electronic states (7 atoms): 8 s on 8 vCPUs (AMD EPYC).", "rev-vdW-DF2 single point, with a search for lower electronic states (64 atoms): 406 s on 16 vCPUs (AMD EPYC).", "RPBE single point, with a search for lower electronic states (64 atoms): 626 s on 16 vCPUs (Intel Xeon).", "rev-vdW-DF2 single points on 3 structures in the DFT code, with a search for lower electronic states (71 atoms): 1,218 s on 16 vCPUs (AMD EPYC).", "RPBE single points on 3 structures in the DFT code, with a search for lower electronic states (71 atoms): 1,592 s on 16 vCPUs (AMD EPYC).", "r²SCAN+rVV10 force constants by finite differences in the DFT code, 4 runs (64 to 71 atoms): 258 to 3,179 s each on 16 vCPUs (AMD EPYC, Intel Xeon).", "r²SCAN+rVV10 force constants by finite differences in the DFT code (7 atoms): 94 s on 8 vCPUs (AMD EPYC)."]}